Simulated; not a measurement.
{"formula": "La2O2Se", "space_group": "P6_3/mmc", "property": "band gap", "method": {"name": "HSE06, without phonons or spin–orbit coupling, but for the values that name the coupling", "program": "dft", "known_error": "In our tests on 150 semiconductors to which it gave 1 to 4 eV, HSE06 missed the measured gap by 0.3 eV on average, and was up to about 1 eV too narrow in ionic ones."}, "notes": ["The change that spin–orbit coupling makes to the gap is from HSE06 made self-consistent with it.", "In our tests on 16 gaps under 4 eV, HSE06 with the coupling was 0.2 eV narrower than measured on average, and it can be 1 eV narrower in an ionic crystal."], "values": {"band_gap_eV": 3.2, "gap_type": "indirect", "valence_top_at": "Γ", "conduction_bottom_at": "K", "least_direct_gap_eV": 3.3, "least_direct_gap_at": "Γ", "band_gap_with_spin_orbit_eV": 3.06, "least_direct_gap_with_spin_orbit_eV": 3.16}, "structure": {"cell": {"a": 4.08, "c": 14.51}, "sites": [["La", "4f", "1/3", "2/3", 0.1049], ["O", "4f", "1/3", "2/3", 0.5616], ["Se", "2b", 0, 0, 0.25]], "relaxed_in": "r²SCAN", "starting_structure": "a calculated one from the Alexandria database"}, "ground_state": {"method": "r²SCAN", "program": "dft", "energy_above_hull_meV_per_atom": 18, "band_gap_eV": 2.59, "magnetic_order": "none"}, "notes_on_the_results": {"notes": ["The remaining notes are on the crystal's structure and ground state.", "The crystal lies 18 meV per atom above another structure of this formula, a measured one (COD 2310832) in space group P-3m1."]}, "run_times": {"this_property": ["HSE06 single point (10 atoms, 72 k-points): 15 s on 16 vCPUs (AMD EPYC).", "r²SCAN+SOC single point with band energies (10 atoms, 50 k-points, with a search for the band edges over many further k-points): 9 s on 16 vCPUs (AMD EPYC).", "HSE06+SOC single point (10 atoms, 72 k-points): 87 s on 16 vCPUs (AMD EPYC).", "Together these used 30 vCPU-minutes."]}}